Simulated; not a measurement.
{"formula": "W2AlSi3", "space_group": "P4mm", "property": "electric field gradients and quadrupole couplings", "method": {"name": "r²SCAN", "program": "dft", "known_error": "In our tests on 74 crystals, 83 quadrupole couplings of various elements lay typically 10% from the measured ones, and within 25% four times in five, though small ones can be far off."}, "notes": ["The gradients are for atoms at rest. Vzz is the tensor's principal value of largest size. A coupling is the size of eQVzz/h, for the isotope's tabulated quadrupole moment Q (Stone, IAEA, INDC(NDS)-0833, 2021). A site's number counts its element's sites in the structure's order.", "Spin–orbit coupling is left out, which can move the gradients at and beside W. In our tests it moved some heavy elements' by next to nothing, and Bi's in Bi₂Se₃ by over half.", "We haven't compared a gradient at W1 and W2 with measurement, so the known error doesn't cover it."], "caution": "Some of these results are doubtful; see the notes after them.", "values": {"sites": {"W1": {"Vzz_1e21_V_per_m2": -23.2, "asymmetry": 0.0}, "W2": {"Vzz_1e21_V_per_m2": -4.53, "asymmetry": 0.0}, "Al": {"Vzz_1e21_V_per_m2": -1.75, "asymmetry": 0.0, "Vzz_axis": "along c (along its bonds to Si and W)", "isotope": "27Al", "quadrupole_coupling_size_MHz": 6.21, "highest_NQR_line_MHz": 1.86}, "Si1": {"Vzz_1e21_V_per_m2": -0.72, "asymmetry": 0.0}, "Si2": {"Vzz_1e21_V_per_m2": -1.61, "asymmetry": 0.0}, "Si3": {"Vzz_1e21_V_per_m2": 0.02}}}, "structure": {"cell": {"a": 3.212, "c": 8.036}, "sites": [["W", "1a", 0, 0, 0], ["W", "1b", 0.5, 0.5, 0.4832], ["Al", "1a", 0, 0, 0.6631], ["Si", "1a", 0, 0, 0.3307], ["Si", "1b", 0.5, 0.5, 0.1618], ["Si", "1b", 0.5, 0.5, 0.832]], "relaxed_in": "r²SCAN", "starting_structure": "a calculated one from the Materials Project"}, "ground_state": {"method": "r²SCAN", "program": "dft", "energy_above_hull_meV_per_atom": 11, "magnetic_order": "none"}, "notes_on_the_results": {"notes": ["By Löwdin's projections, Al's p orbital along the axis of Vzz holds 0.81 electrons, and the two across it 0.72 each on average. These counts move charge from anions to cations, so they compare only between sites with like neighbours, and to about 0.03 electron. In our tests an imbalance of under 0.2 electron followed the gradient poorly.", "At W1, W2, Si1, Si2 and Si3, a coarser mesh of k-points may change the gradient by up to a quarter, or by 0.04 × 10²¹ V/m² where it is small.", "At Si3 the asymmetry comes out as 0.00. Only Vzz is given as a value, and it shows only that the gradient is near zero, since in a metal so small a one may be mostly the k-mesh's noise."]}, "run_times": {"this_property": ["r²SCAN single point with electric field gradients (6 atoms, 4,536 k-points): 10 s on 16 vCPUs (AMD EPYC).", "r²SCAN single point with electric field gradients (6 atoms, 2,250 k-points): 16 s on 4 vCPUs (AMD EPYC).", "r²SCAN single point (6 atoms, 1,014 k-points): 10 s on 4 vCPUs (AMD EPYC).", "Together these used 4.4 vCPU-minutes."]}}